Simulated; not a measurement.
{"formula": "RbScO2", "space_group": "R-3m", "property": "lattice thermal conductivity", "of": {"temperature_K": 300}, "method": {"name": "the phonons' Boltzmann equation with three-phonon, four-phonon and isotope scattering, and wave-like tunnelling between branches, on forces from r²SCAN", "program": "The DFT code, phono3py 4.13 and FourPhonon 1.3, with our own scripts for the force constants", "known_error": "In our test of r²SCAN near 300 K on 44 crystals that are bonded in three dimensions, it lay typically 13% above single crystals' measured values and 50% above polycrystals', and one in ten was off by a factor of 2."}, "notes": ["The crystal is taken as perfectly ordered, and any mixing of its elements on one kind of site, as in a solid solution, would usually lower the conductivity, and greatly if their masses differ widely.", "The conductivity is a mean over directions, for the perfect lattice as it is at 0 K, whether or not that survives to this temperature.", "The force constants were fitted to the forces in 108 randomly displaced supercells, with Born charges found by perturbation theory with r²SCAN.", "The strongest bonds set the cubic forces' share, which says little of a loosely held atom.", "The carriers' medians are weighted by the heat that each mode carries, and that of the free path needn't be the product of the other two. These medians follow whichever modes still carry the heat, so more scattering can raise them.", "Branches are counted from the lowest at each wavevector.", "The phonons' mesh has 3,969 wavevectors, and a listed mode's share of the heat is that of all its equivalent wavevectors together. The modes nearest Γ also stand for the longer waves that the mesh misses, so their shares, and those of the lowest frequencies, depend on the mesh.", "Tunnelling between branches is in the conductivity, and is left out of the shares of the heat and of the medians.", "The grains' walls are taken to scatter every phonon. The values by axis within one grain have the bulk crystal's tunnelling.", "Wavevectors q are in the reciprocal axes of the conventional cell.", "The remaining notes are on the crystal's structure and ground state.", "The gap in r²SCAN is typically 20 to 30% too narrow, by our tests."], "structure": {"cell": {"a": 3.25, "c": 19.21}, "sites": [["Rb", "3a", 0, 0, 0], ["Sc", "3b", 0, 0, 0.5], ["O", "6c", 0, 0, 0.2226]], "relaxed_in": "r²SCAN", "starting_structure": "a calculated one from the Materials Project"}, "values": {"conductivity_W_per_m_K": 8.6, "conductivity_by_axis_W_per_m_K": {"a": 9.9, "b": 9.9, "c": 6.1}, "isotopically_pure_conductivity_W_per_m_K": 8.7, "conductivity_in_100_nm_grains_W_per_m_K": 6.1, "conductivity_by_axis_within_one_100_nm_grain_W_per_m_K": {"a": 7.5, "b": 7.5, "c": 3.4}, "frequency_below_which_heat_is_carried_in_100_nm_grains_cm-1": {"50%": 122, "90%": 317}, "percent_of_heat_by_the_lowest_three_branches_in_100_nm_grains": 56, "lattice_thermal_diffusivity_mm2_per_s": 3.6, "isochoric_heat_capacity_MJ_per_m3_K": 2.37, "heat_carriers": {"median_free_path_nm": 17, "median_speed_km_per_s": 3.4, "median_lifetime_ps": 6.2, "percent_of_heat_capacity_that_carries_half_the_heat": 2.4}, "frequency_below_which_heat_is_carried_cm-1": {"50%": 89, "90%": 269}, "percent_of_heat_by_frequency_cm-1": {"0 to 50": 30, "50 to 100": 24, "100 to 150": 18, "150 to 200": 9, "200 to 250": 7, "250 to 300": 4, "300 to 350": 2, "350 to 400": 3, "over 400": 3}, "percent_of_heat_by_branch": {"1": 16, "2": 27, "3": 25, "4": 6, "5": 11, "6": 8, "7 to 12": 8}, "modes_that_carry_the_most_heat": [{"branch": 3, "at": "q = (1/21, 0, 0)", "equivalent_wavevectors": 6, "frequency_cm-1": 39, "speed_km_per_s": 6.3, "lifetime_ps": 43, "percent_of_heat": 3.9}, {"branch": 2, "at": "q = (1/21, 0, 0)", "equivalent_wavevectors": 6, "frequency_cm-1": 23, "speed_km_per_s": 3.9, "lifetime_ps": 76, "percent_of_heat": 2.7}, {"branch": 3, "at": "q = (0, 0, 1/3)", "equivalent_wavevectors": 2, "frequency_cm-1": 40, "speed_km_per_s": 6.8, "lifetime_ps": 65, "percent_of_heat": 2.6}, {"branch": 1, "at": "q = (1/21, 0, 1/3)", "equivalent_wavevectors": 6, "frequency_cm-1": 28, "speed_km_per_s": 3.4, "lifetime_ps": 99, "percent_of_heat": 2.3}, {"branch": 2, "at": "q = (1/21, 0, 1/3)", "equivalent_wavevectors": 6, "frequency_cm-1": 35, "speed_km_per_s": 4.1, "lifetime_ps": 64, "percent_of_heat": 2.3}, {"branch": 2, "at": "q = (0, 1/21, 1/3)", "equivalent_wavevectors": 6, "frequency_cm-1": 35, "speed_km_per_s": 4.1, "lifetime_ps": 65, "percent_of_heat": 2.2}, {"branch": 3, "at": "q = (0, 1/21, 1/3)", "equivalent_wavevectors": 6, "frequency_cm-1": 48, "speed_km_per_s": 5.5, "lifetime_ps": 33, "percent_of_heat": 2.0}, {"branch": 2, "at": "q = (1/21, 1/21, 1/3)", "equivalent_wavevectors": 12, "frequency_cm-1": 44, "speed_km_per_s": 4.1, "lifetime_ps": 25, "percent_of_heat": 1.4}], "heat_capacity_weighted_anharmonic_linewidth_percent_of_frequency": 2.5, "cubic_forces_at_classical_thermal_displacements_percent_of_harmonic": 16, "four_phonon_percent_of_heat_carrying_phonons_scattering": 10, "tunnelling_percent_of_conductivity": 2}, "ground_state": {"method": "r²SCAN", "program": "dft", "energy_above_hull_meV_per_atom": 0, "magnetic_order": "none"}, "notes_on_the_results": {"notes": ["The conductivity would be 13% higher without four-phonon scattering, and 2% lower in the relaxation-time approximation.", "Our own correction for the longest sound waves, which phono3py's mesh samples poorly, gives 9% of the conductivity.", "Tunnelling isn't calculated again for the mean values without four-phonon scattering, with one isotope of each element and in grains, but is held at 0.19 W/(m K).", "By the fitted force constants, the lowest optical mode at Γ is 93 cm⁻¹, moving the atoms mostly perpendicular to c, with 47% of its kinetic energy on Rb, 38% on Sc and 15% on O; and the lowest mode of the waves that double the cell, at q = (0, 0, 3/2), is 64 cm⁻¹, moving the atoms mostly perpendicular to c, with 100% of its kinetic energy on Rb.", "A separate calculation of its harmonic spectrum, by frozen waves, found no imaginary mode at its own wavevectors."]}, "run_times": {"this_property": ["Drawing of randomly displaced supercells: 2 s on 4 vCPUs (AMD EPYC).", "r²SCAN single point, 112 runs: from 7 s (16 atoms, 12 k-points) to 35 s (32 atoms, 18 k-points) on 4 vCPUs (AMD EPYC), summing to 24 min.", "r²SCAN DFPT permittivity and Born charges with their ground state (4 atoms, 196 k-points, further k-points of its own for the field's response): 9 s on 4 vCPUs (AMD EPYC).", "phono3py and FourPhonon, phonon Boltzmann transport with three-phonon scattering and randomly sampled four-phonon processes, after a fit of force constants to given forces (4 atoms, 3,969 three-phonon q-points): 4.3 min on 16 vCPUs (AMD EPYC).", "Together these used 2.7 vCPU-hours."]}}